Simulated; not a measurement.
{"formula": "BaMnO3", "space_group": "P6_3cm", "property": "band gap and magnetic moments under pressure", "method": {"name": "r²SCAN+U (U = 1.7 eV on Mn), from cells of slightly less and more volume with the shape and atoms relaxed, at 0 K", "program": "dft", "known_error": "In our tests of r²SCAN on nine mostly stiff crystals without moments, the gap's dE/d ln V was on average 1.0 eV from the measured one and its dE/dP 7 meV per GPa, though a soft crystal's error per GPa can be many times that, and those tests say nothing of a magnet's slopes."}, "notes": ["The remaining notes are on the crystal's structure and ground state.", "In our tests on oxides, the gap in r²SCAN with a U missed measured ones by 0.5 eV on average, and was about as often too wide as too narrow.", "r²SCAN+U can choose the wrong magnetic order, or give one to a crystal that really has none."], "caution": "Some of these results are doubtful; see the notes after them.", "values": {"gap_slope_with_pressure_meV_per_GPa": 3.3, "gap_slope_with_log_volume_eV": -0.25, "least_direct_gap_slope_with_log_volume_eV": -0.25, "log_moment_slope_with_log_volume": 0.31, "hydrostatic_bulk_modulus_GPa": 75.1}, "structure": {"cell": {"a": 9.906, "c": 4.868}, "sites": [["Ba", "6c", 0.3338, 0, 0], ["Mn", "2a", 0, 0, 0.1899], ["Mn", "4b", "1/3", "2/3", 0.2934], ["O", "6c", 0.1477, 0, 0.4378], ["O", "12d", 0.1856, 0.5188, 0.545]], "relaxed_in": "r²SCAN+U (U = 1.7 eV on Mn)", "starting_structure": "a calculated one from the Alexandria database"}, "ground_state": {"method": "r²SCAN+U", "program": "dft", "energy_above_hull_meV_per_atom": 0, "band_gap_eV": 2.87, "magnetic_order": "antiferromagnetic"}, "notes_on_the_results": {"notes": ["With 2% less and more volume (steps of 0.02 in ln V), and the shape and atoms relaxed, in the same magnetic order, the pressure changes by +1.57 and −1.43 GPa, which is a bulk modulus of 75.1 GPa. Each 1% of volume changes a by 0.34% and c by 0.33%.", "The r²SCAN+U gap changes by +2 meV when squeezed and by −8 meV when stretched, so dE/d ln V is −0.25 eV and dE/dP is 3.3 meV per GPa. The two sides differ, so that slope is rough.", "The gap stays direct, so the least direct gap has nearly the same slope.", "The integral of the spin density's size, which is 0.65 μB per atom, changes by −0.62% when squeezed and by +0.61% when stretched, so d ln m/d ln V is 0.31.", "A slope of under 1 eV in the volume is within the method's error, so even its sign is unsure."]}, "run_times": {"this_property": ["r²SCAN+U relaxation in a fixed cell, 5 runs (30 atoms, 128 k-points, spin-polarised): from 45 s (1 step) to 4.0 min (6 steps) on 16 vCPUs (Intel Xeon), summing to 12 min.", "r²SCAN+U single point with band energies, 3 runs (30 atoms, 128 k-points, bands at 33 k-points, spin-polarised): 62 to 98 s each on 16 vCPUs (Intel Xeon), summing to 4.2 min.", "Together these used 4.3 vCPU-hours."]}}